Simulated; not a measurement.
{"formula": "NaLaCu2F8", "space_group": "I422", "property": "magnetic ground state among collinear orders", "method": {"name": "r²SCAN+U (U = 3 eV on Cu)", "program": "dft", "known_error": "It can choose the wrong order, or give one to a crystal that really has none, and on three antiferromagnets of divalent Cu in our tests, r²SCAN with a U made the strongest coupling 1.3 to 1.9 times the measured one. Its competing phases and elements may have used any of our builds. Put on one zero, their energies agreed within 0.13 meV per atom in nine of ten, but about one magnetic run in fifty ended in another state."}, "notes": ["The moments are spins alone, and a site's is that within a sphere whose radius is about 0.4 of its atom's shortest bond.", "In our tests on five chlorides and bromides, the gap in r²SCAN with a U was up to 1.5 eV too narrow. We have tested no fluoride, whose gap may be several eV too narrow."], "caution": "Some of these results are doubtful; see the notes after them.", "structure": {"cell": {"a": 5.492, "c": 10.569}, "sites": [["Na", "2a", 0, 0, 0], ["La", "2b", 0, 0, 0.5], ["Cu", "4d", 0, 0.5, 0.25], ["F", "16k", 0.175, 0.3235, 0.6255]], "relaxed_in": "r²SCAN+U (U = 3 eV on Cu)", "starting_structure": "a guess, made by putting other elements into another crystal's structure, and relaxing or resizing it with learned potentials"}, "values": {"magnetic_order": "antiferromagnetic", "kind_of_order_is_decided_in_this_method": true, "net_moment_μB_per_formula_unit": 0.0, "site_moments_μB": {"Cu": [0.79, -0.79], "F": [0.05, -0.05]}, "list_of_orders": [{"order": "the ground state's order (spins opposed in none of the Cu–Cu pairs at 3.88 Å and all at 5.28 Å)", "energy_meV_per_magnetic_atom": -0.5}, {"order": "spins opposed in all of the Cu–Cu pairs at 3.88 Å and none at 5.28 Å", "energy_meV_per_magnetic_atom": -0.4}, {"order": "spins opposed in half of the Cu–Cu pairs at 3.88 Å and all at 5.28 Å", "energy_meV_per_magnetic_atom": -0.3}, {"order": "spins opposed in half of the Cu–Cu pairs at 3.88 Å and none at 5.28 Å", "energy_meV_per_magnetic_atom": -0.3}, {"order": "parallel spins", "energy_meV_per_magnetic_atom": 0}]}, "ground_state": {"method": "r²SCAN+U", "program": "dft", "energy_above_hull_meV_per_atom": 17}, "notes_on_the_results": {"notes": ["By their coarse meshes of k-points, the list's energies can be several meV off.", "The lowest orders that were compared lie within 1 meV per magnetic atom of each other, so in this method the crystal would order only below about 10 K, if at all, unless other pairs of spins couple more strongly.", "Spins are parallel out to 3.88 Å, and opposed in all of the Cu–Cu pairs at 5.28 Å and in none at 5.49 Å. The spins form alternating (001) layers, 5.3 Å apart.", "This is the lowest state found from eight collinear starts. The list's distances and energies, per Cu, are from rougher runs with fewer k-points, on the structure relaxed from parallel spins. With the full k-points, and relaxed only where that promised a gain, this state lies 0.5 meV per Cu below parallel spins. Relaxing this order promised next to no gain, so its structure is the one to which the parallel start relaxed. The list leaves out further states, from −0.2 up.", "The electrons with a U may settle in several states, and this is the lowest that a search found in this cell."]}}